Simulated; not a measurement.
{"formula": "MgFeRhIr", "space_group": "F-43m", "property": "Bader charges", "method": {"name": "r²SCAN, with Bader's analysis of the density", "program": "our DFT code", "known_error": "In our tests on over 100 crystals, our DFT code's and VASP's mean charges of an element differed by 0.01 e in the median, and by about 0.3 e at most, in perchlorates, where our DFT code's match a calculation with all the electrons."}, "notes": ["A Bader charge is not an oxidation state: in a salt it's usually smaller, and in an alloy it also counts how the atoms share the space.", "Our own script averages the atoms' charges, and gives any maximum of the density on a bond between two like atoms of a non-metal or metalloid to those atoms.", "Electrons between the atoms, as in an electride, count as an atom's unless the density has a maximum there.", "The values leave out spin–orbit coupling.", "The remaining notes are on the crystal's structure and ground state.", "r²SCAN puts the magnetic metals Cr, Fe and Co too low in energy beside many of their compounds, so one that has been made can seem unstable, most of all where that element is among its competing phases.", "r²SCAN can give a metal moments that are too large, or that the real one lacks, and can choose the wrong order."], "structure": {"cell": {"a": 6.059}, "sites": [["Mg", "4a", 0, 0, 0], ["Fe", "4b", 0.5, 0.5, 0.5], ["Rh", "4c", 0.25, 0.25, 0.25], ["Ir", "4d", 0.75, 0.75, 0.75]], "relaxed_in": "r²SCAN", "starting_structure": "a calculated one from the Alexandria database"}, "values": {"mean_charges_e": {"Mg": 1.61, "Fe": 0.72, "Rh": -0.87, "Ir": -1.46}, "mean_basin_volumes_Å3": {"Mg": 4.7, "Fe": 10.4, "Rh": 18.5, "Ir": 22.0}}, "ground_state": {"method": "r²SCAN", "program": "our DFT code", "energy_above_hull_meV_per_atom": 14, "magnetic_order": "ferromagnetic"}, "run_times": {"this_property": ["Our DFT code, r²SCAN single point with Bader charges (4 atoms, 16×16×16 k-mesh, spin-polarised): 55 s on 4 vCPUs (AMD EPYC)."]}}